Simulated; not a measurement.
{"step": "Ru(CH2CHCHCH2)(PhEt)* → Ru(CH2CHCHCH2)* + PhEt*", "covered_by": "CO*, 12 in the cell, or 7.5 a nm²", "abbreviations": {"PhEt": "ethylbenzene, C8H10"}, "face": "Ru(0001)", "about": "Part of a network of reactions for the thermal atomic layer deposition of Ru on itself. The slab was cut from the crystal at rev-vdW-DF2's lattice (a = 2.711, c = 4.276 Å), and is 6.4 Å thick, with its lowest 50% of atoms held. In rev-vdW-DF2's tests of this slab with Cl, CO and an adatom, a finer k-mesh than the energies' moved an energy of adsorption by up to 0.01 eV (0.5%), a wider cell (where the site was the same) by 0.01 eV (0.6%), and more held layers by 0.07 eV (3.3%), where the percentages are of those energies' mean size.", "method": "Plane-wave PAW DFT in our DFT code. rev-vdW-DF2 made the structures and vibrations, from starts that learned potentials proposed, and r²SCAN+rVV10, optB88-vdW and RPBE are single points on those structures. optB88-vdW is close kin to rev-vdW-DF2, so their agreement shows little. RPBE has no dispersion, so it binds large fragments too weakly, to the slab and to each other. A star marks what is adsorbed. Energies are electronic, with no zero-point energy unless they say so. PET-MAD ran with D3 dispersion. The slab is Ru100, with its lowest 50 atoms held, in a cell of 1.59 nm² by 25 Å, with a dipole correction. Its k-mesh is 2×2 shifted for structures and 3×3 shifted for energies, which are extrapolated from a Gaussian smearing of 0.2 eV. Each energy had a search for lower electronic states. rev-vdW-DF2's also tested for a magnet, and the other methods have spin only where it found one. In a bond or a structure the slab's atoms are marked (s) and the layer's (l), and z is from the slab's highest atom under the layer alone. Atoms count as bonded within 1.22 times the sum of their covalent radii plus 0.1 Å, and hollows of different stacking aren't told apart. Wavenumbers are with the slab held still, so by the reduced mass the stretch of a bond to one of its atoms is too low, by up to about half where that atom is much the lighter. The layer is held still too, so the stretch of a heavy atom's bond to one of its light atoms can be several times too low. The layer's copies are spectators, and whatever the equation names is added to them. Every structure has that same count, which stay whole on the slab but are arranged anew, and its energy is taken against the layer alone, as its own search arranged it, which needn't be the lowest way. What is added can squeeze the spectators into the rest of a small cell, which can cost more than on a wide face at this coverage. Only a metal atom that is added, bare or in a complex, may bond to spectators, and not if one of its ligands is their like. Any other bond to one counts as another species, and so as another step. Whether such a layer would form, or last at a process's temperature, isn't tested here. Each reactant and product is at its lowest found, in a cell of its own with the whole layer. But Ru(CH2CHCHCH2)(PhEt)* was sought by landing the free molecule, so a lower form may lie behind a barrier. A path may pass through such a form, and the values still count from the given one.", "the_layer_alone_in_rev-vdW-DF2": {"copies_by_their_bonds": {"C to 1 Ru": 9, "C to 3 Ru": 3}}, "search": "The learned potential PET-MAD began 32 scans, tried tops in 96 further arrangements of the spectators, and refined the lowest. A further search put DFT's top on the clean face among the spectators. DFT tried only the lowest few paths, and a lower one may exist. Moves between sites, of the spectators too, are taken to be faster than the step.", "known_errors": ["Against 15 barriers of small molecules on Ru, Rh, Ir and NiAl, derived from measurements (three are those of functionals that match molecular beams, one of them RPBE), the mean absolute error was 0.41 eV (46% of the mean size) in rev-vdW-DF2, 0.50 (55%) in r²SCAN+rVV10, 0.35 (39%) in optB88-vdW and 0.16 (18%) in RPBE. On average rev-vdW-DF2 put the 7 from the gas 0.56 eV (77%) too low, the 5 splittings on the surface 0.29 eV (31%) too low and the 3 recombinations 0.28 eV (22%) too high. In rev-vdW-DF2, 29 differences between them of over 0.2 eV (0.87 on average) were 58% off, and 86% had the right sign. So rev-vdW-DF2 missed our pass mark (0.2 eV and 25%, with differences under 50% off and 85% right in sign). RPBE met it. Trends between faces are barely tested. No measured case had a halogen, a precursor or a large ligand, or was on Mo or a silicide.", "In all 26 whole reactions that were checked against tabulated enthalpies (of metal halides, carbonyls and RuO₄), all four methods put the way from the gaseous precursor to the film too far uphill, by a mean 1.6 to 1.9 eV a molecule (47% to 57% of the mean size). Their spread doesn't show this error, and how it's shared among the steps is unknown.", "That check is of clean faces. Among spectators only two values were checked, water's binding among O on Ru and CO's barrier to burning among O on Rh (with 0.44 of a layer, against the measured 0.5), and the mean absolute error was 0.18 eV (20% of the mean size) in rev-vdW-DF2, 0.33 (37%) in r²SCAN+rVV10, 0.18 (21%) in optB88-vdW and 0.27 (30%) in RPBE. These are too few for a pass.", "A lower arrangement may exist. A fragment that is no step's reactant has seldom had such a start.", "Of 161 random states and tops on covered faces, a search twice as long from another seed found one lower by over 0.1 eV for 29 (18%), by 1.12 eV at most, and only a higher one for 25. It found one for 1 of the 2 that had none.", "In 14 random cases with no spin in the narrower cells, VASP's r²SCAN+rVV10 gave the saddles' heights over their two ends within 0.008 eV of this program's on average (1.0% of their mean size), and 0.04 eV at worst."], "outcome": "The top is a saddle that was converged on DFT's forces, with a negative curvature along its mode. DFT relaxations from its two sides gave the structures before and after it. Those could stop at 0.05 eV/Å, so either may be a shelf and no true minimum.", "top_above_the_reactants_eV": {"covered": {"rev-vdW-DF2": 0.34, "r²SCAN+rVV10": 0.48, "optB88-vdW": 0.52, "RPBE": 0.54, "range": "0.20 eV, 43% of their mean size (0.18 eV without RPBE)"}}, "top_above_the_free_molecule_eV": {"covered": {"rev-vdW-DF2": -1.83, "r²SCAN+rVV10": -2.2, "optB88-vdW": -1.39, "RPBE": 3.6, "range": "5.80 eV, 257% of their mean size (0.81 eV without RPBE)", "signs": "differ, but only by RPBE's"}, "clean": {"rev-vdW-DF2": -3.27, "r²SCAN+rVV10": -3.81, "optB88-vdW": -3.15, "RPBE": -0.32}}, "entrance": "PET-MAD pressed the molecule through the layer onto the slab and lifted it off in several ways, and DFT relaxed only the highest point of the lowest one or two, with the height of its centre held and springs that keep its bonds from stretching far, which can raise it. A point whose layer then moved by over 0.8 Å is passed over, so the easiest way in may be lower. It lay 2.5 Å from the slab, and at -0.71 eV against the free molecule in rev-vdW-DF2. So no clear barrier over the gas was seen, but the potential may hide one further in. In rev-vdW-DF2 it takes 1.1 eV/Å to hold it there, so it's on a steep slope, and the top lies elsewhere. The layer moved by up to 0.8 Å in that relaxation, so a point further in may lie higher.", "rates": {"about": "By transition-state theory, at kT/h over the highest in free energy of the top and the two sides, with no tunnelling, diffusion or count of equivalent paths. Where two fragments meet, a constant is per site, and is to be multiplied by both coverages. The adsorbate's atoms vibrate harmonically on a rigid slab, with imaginary modes and those under 50 cm⁻¹ raised to that, which understates the entropy of what is loosely bound. They leave out the layer's own vibrations and the entropy of its arrangements. The products apart have no energy here, so no rise to them is counted.", "°C": [200, 300, 400], "forward": {"rev-vdW-DF2_zero_point_change_to_the_top_eV": 0.01, "rev-vdW-DF2_prefactor_over_the_top_at_300_°C_per_s": "2.1e+13", "log10_rate_constant_per_s": {"rev-vdW-DF2": [9.5, 10.2, 10.7], "r²SCAN+rVV10": [8.1, 9.1, 9.7], "optB88-vdW": [7.6, 8.7, 9.4], "RPBE": [7.4, 8.5, 9.3], "range": [2.1, 1.7, 1.4], "range_without_RPBE": [1.9, 1.5, 1.3]}}, "from_the_gas": {"about": "Of an ideal gas that is trapped at every collision, and then either leaves or takes this step, on 15 sites a nm². It assumes a free way to where the path begins, which may be a ready hole in the layer, so the real chance may be orders of magnitude lower.", "collisions_per_site_and_s_at_10_Pa": [5000.0, 4500.0, 4200.0], "log10_chance_per_collision_if_the_way_in_is_free": {"rev-vdW-DF2": [0.0, 0.0, 0.0], "r²SCAN+rVV10": [0.0, 0.0, 0.0], "optB88-vdW": [0.0, 0.0, 0.0], "RPBE": [-46.0, -39.1, -34.2], "range": [46.0, 39.1, 34.2], "range_without_RPBE": [0.0, 0.0, 0.0]}}}, "in_rev-vdW-DF2": {"apart": {"Ru(CH2CHCHCH2)(PhEt)*": "Ru to 3 Ru; C to 1 Ru (×4); C to 2 Ru"}, "along_the_path": {"before": {"eV_against_the_top_on_the_structures_mesh": -0.1, "parting_Ru1–C22_Å": 2.23, "bonded": "Ru to 3 Ru; C to 1 Ru (×5); Ru to a spectator's O"}, "top": {"eV_against_the_top_on_the_structures_mesh": 0.0, "parting_Ru1–C22_Å": 2.57, "bonded": "Ru to 3 Ru; C to 1 Ru (×3); C to 2 Ru; Ru to a spectator's O"}, "after": {"eV_against_the_top_on_the_structures_mesh": -0.4, "parting_Ru1–C22_Å": 2.97, "bonded": "Ru to 3 Ru; C to 1 Ru (×6); Ru to a spectator's O"}}, "at_the_top": {"bonds_to_the_slab_Å": {"Ru1–Ru(s)": [2.58, 2.74, 2.79], "C20–Ru(s)": [2.28], "C24–Ru(s)": [2.33], "C26–Ru(s)": [2.47, 2.51], "C28–Ru(s)": [2.17]}, "own_bonds_Å": {"Ru1–C2": 2.15, "Ru1–C5": 2.2, "C2–C5": 1.43, "Ru1–C7": 2.21, "C5–C7": 1.41, "Ru1–C9": 2.18, "C7–C9": 1.43, "C12–C16": 1.54, "C16–C19": 1.5, "C19–C20": 1.44, "C20–C22": 1.45, "C22–C24": 1.4, "C24–C26": 1.45, "C19–C28": 1.43, "C26–C28": 1.44}, "bader_charge_e": 0.61, "bader_charges_e": {"Ru1": 0.55, "C2": -0.11, "C5": -0.07, "C7": -0.08, "C9": -0.14, "C12": 0.04, "C16": 0.0, "C19": -0.07, "C20": -0.11, "C22": -0.07, "C24": -0.1, "C26": -0.16, "C28": -0.11}, "work_function_eV": {"the_layer_alone": 6.45, "with_it": 5.51}, "wavenumbers_cm-1": "98i 87 91 97 108 116 133 142 157 161 169 191 219 248 260 321 344 360 371 375 434 454 464 475 494 555 606 629 695 751 756 769 791 822 858 875 883 908 934 935 954 957 973 982 990 1006 1020 1048 1053 1057 1102 1146 1159 1169 1198 1234 1265 1290 1311 1343 1359 1364 1369 1388 1424 1435 1436 1443 1447 1455 1461 2624 2949 3012 3027 3032 3046 3053 3054 3057 3057 3079 3096 3102 3133 3145 3146", "to_the_nearest_spectators_Å": ["Ru1–O(l) 2.25", "H27–O(l) 2.06", "H27–O(l) 2.17", "H10–O(l) 2.18"], "structure_Å": "Ru1 0.00 0.00 2.11; C2 1.63 -0.91 3.18; H3 2.59 -0.41 3.11; H4 1.66 -1.98 2.96; C5 0.69 -0.43 4.15; H6 0.95 0.40 4.82; C7 -0.65 -0.85 4.04; H8 -1.42 -0.36 4.64; C9 -0.99 -1.74 2.97; H10 -2.05 -1.92 2.82; H11 -0.36 -2.62 2.81; C12 -1.87 5.81 3.99; H13 -0.80 5.59 3.98; H14 -1.99 6.86 4.30; H15 -2.37 5.16 4.72; C16 -2.52 5.62 2.61; H17 -3.55 6.01 2.64; H18 -1.94 6.28 1.90; C19 -2.55 4.19 2.15; C20 -1.36 3.38 2.24; H21 -0.46 3.86 2.62; C22 -1.54 1.99 2.62; H23 -0.91 1.62 3.43; C24 -2.73 1.32 2.30; H25 -2.95 0.34 2.72; C26 -3.88 2.13 1.92; H27 -4.81 1.68 2.25; C28 -3.83 3.57 2.06; H29 -4.69 4.07 2.51; Ru(s) -1.28 -1.08 -0.06; Ru(s) 0.03 1.23 -0.15; Ru(s) 1.37 -1.06 -0.08; Ru(s) -1.35 3.61 -0.03; Ru(s) -2.67 1.23 -0.03; Ru(s) -4.03 3.61 -0.09; O(l) 1.23 1.84 2.50; O(l) -6.77 2.19 2.63; O(l) -5.33 -0.40 2.58; O(l) -4.04 -2.81 2.62"}}, "notes": ["In RPBE the reactant lies above the free molecule at this structure, so barriers and rates from that state mean little there."], "doubts": ["Some of these results are doubtful; see the notes after them."], "notes_on_the_results": {"doubts": ["Ru(CH2CHCHCH2)(PhEt)* has a ring that lies on the surface, and holds its Ru by only one carbon, so it's well on the way to splitting.", "In rev-vdW-DF2 1 of 6 starts of Ru(CH2CHCHCH2)(PhEt)* didn't stay as they were. The lowest of those became Ru(CH2CHCHCH2)* + PhEt*, 0.72 eV below the given state, which may be short-lived.", "Ru(CH2CHCHCH2)(PhEt)* on the clean face is 0.16 eV higher in rev-vdW-DF2 in the lowest pose found with no bond past the usual limit."]}, "run_times": ["a search for a fragment's layers with the learned potential PET-MAD (162 atoms): 6,387 s on 16 vCPUs (Intel Xeon).", "anneals by molecular dynamics, and relaxations with a learned potential, and not DFT (124 atoms): 108 s on one shared H100.", "relaxations with a learned potential, and not DFT (124 atoms): 2 s on one shared H100.", "rev-vdW-DF2 relaxation of a slab in our DFT code, 4 runs (124 atoms): 232 to 694 s each on 16 vCPUs (AMD EPYC).", "rev-vdW-DF2 single point on a slab in our DFT code, with a search for lower electronic states, 3 runs (124 to 153 atoms): 62 to 3,045 s each on 16 vCPUs (AMD EPYC, Intel Xeon).", "a search for a fragment's poses with the learned potential PET-MAD (129 atoms): 1,349 s on 16 vCPUs (AMD EPYC).", "a search for a step's saddles with the learned potential PET-MAD, 3 runs (129 to 153 atoms): 1,992 to 3,112 s each on 16 vCPUs (AMD EPYC, Intel Xeon).", "a search for a fragment's poses among spectators with the learned potential PET-MAD (153 atoms): 3,150 s on 16 vCPUs (Intel Xeon).", "rev-vdW-DF2 search for a saddle and its ends in our DFT code, with the learned potential PET-MAD choosing the steps, 4 runs (153 atoms): 726 to 9,664 s each on 16 vCPUs (AMD EPYC, Intel Xeon).", "r²SCAN+rVV10 single point on a slab in our DFT code, with a search for lower electronic states, 2 runs (124 to 153 atoms): 342 to 490 s each on 16 vCPUs (AMD EPYC).", "optB88-vdW single point on a slab in our DFT code, with a search for lower electronic states, 2 runs (124 to 153 atoms): 107 to 125 s each on 16 vCPUs (AMD EPYC).", "RPBE single point on a slab in our DFT code, with a search for lower electronic states, 2 runs (124 to 153 atoms): 145 to 328 s each on 16 vCPUs (Intel Xeon).", "rev-vdW-DF2 relaxation of a held top in our DFT code, with the learned potential PET-MAD choosing the steps (153 atoms): 751 s on 16 vCPUs (Intel Xeon).", "rev-vdW-DF2 force constants of an adsorbate by finite differences in our DFT code, 5 runs (153 atoms): 1,345 to 2,320 s each on 16 vCPUs (AMD EPYC, Intel Xeon)."]}